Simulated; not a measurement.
{"formula": "Y2C", "space_group": "R-3m", "property": "relaxed structure and ground state", "method": {"name": "BLYP", "program": "dft", "in_general": "The crystal is relaxed with density functional theory in a plane-wave PAW code, using BLYP, a GGA functional, with spin. DFT starts from a learned potential's guess (PET-MAD or PET-OMat) where that lies near the starting structure, and from the starting structure too where the guess goes far. A few collinear magnetic orders are tried wherever a moment survives, and the relaxation keeps the starting symmetry unless such an order lowers it. All this is at 0 K, for perfectly ordered crystals, without zero-point energy, spin–orbit coupling, a Hubbard U or long-range dispersion forces."}, "structure": {"cell": {"a": 3.65, "c": 18.52}, "sites": [["Y", "6c", 0, 0, 0.2603], ["C", "3a", 0, 0, 0]], "relaxed_in": "BLYP", "starting_structure": "a measured one from the Crystallography Open Database", "before_relaxation": {"space_group": "R-3m", "cell": {"a": 3.625, "c": 17.964}, "sites": [["Y", "6c", 0, 0, 0.2579], ["C", "3a", 0, 0, 0]]}}, "values": {"volume_Å3_per_atom": 23.73, "density_g_per_cm3": 4.43, "formation_energy_eV_per_atom": -0.369, "band_gap_eV": 0.0, "magnetic_order": "ferromagnetic", "net_spin_moment_μB_per_formula_unit": 0.28, "largest_atomic_spin_moment_μB": 0.03}, "measured": ["Measured at an unlisted temperature: a = 3.625 Å and c = 17.964 Å (Maehlen et al., Journal of Alloys and Compounds 351, 151, 2003; COD 1531888). The relaxed volume is 4.5% larger. In the measured cell, the relaxed fractional coordinates put every atom within 0.05 Å of its measured place."], "notes_on_the_results": {"notes": ["Relaxed Y₂C: space group R-3m, 3 atoms in the primitive cell, 23.73 Å³ per atom, 4.43 g/cm³", "Neighbours: Y has 3 C at 2.50 Å and 9 Y (3 at 3.43 and 6 at 3.65 Å). C has 6 Y at 2.50 Å [CY₆ octahedron, angles 86 to 94°].", "The strongest bonds, judged by their lengths, form layers, and the shortest contact between those is Y–Y at 4.06 Å.", "Formation energy: −0.369 eV per atom, from hcp Y (space group P6_3/mmc) and graphite (space group P6_3/mmc).", "Magnetism: undecided, since the lowest states are too close to rank with confidence. The results here are for one of them, which is ferromagnetic, with a net moment of 0.28 μB per formula unit (μ₀M = 0.047 T). It lies between the atoms. DFT often gives a metal weak moments that the real one lacks, so these may not be real.", "This is the lowest state found from seven collinear starts. On the structure relaxed from parallel spins, rougher runs with fewer k-points give the states these energies in meV per Y: parallel, 0; no moments, +3.1. With each relaxed and with the full k-points, the best other state lies 2.8 meV per Y higher. Most of the moment lies outside the spheres of the atoms that count as magnetic, so these energies aren't couplings between those atoms' spins, and aren't counted as such.", "Band gap (BLYP): none, so it is a metal. The density of states at the Fermi level, averaged over about 0.1 eV, is 0.71 per eV per atom. Its spin polarisation is 8%, in favour of the minority spin."]}, "run_times": {"this_calculation": ["BLYP single point, 10 runs: from 3 s (3 atoms, 196 k-points, spin-polarised) to 15 s (3 atoms, 500 k-points, spin-polarised, light settings) on 4 vCPUs, summing to 61 s.", "BLYP relaxation, 2 runs (3 atoms): 7 s (578 k-points, spin-polarised, 5 steps) and 7 s (2,916 k-points, 4 steps) on 4 vCPUs (AMD EPYC).", "BLYP relaxation (3 atoms, 2,916 k-points, spin-polarised, 4 steps): 9 s on 16 vCPUs (Intel Xeon).", "BLYP single point with band energies (3 atoms, 2,916 k-points, bands at 300 k-points, spin-polarised): 28 s on 4 vCPUs (Intel Xeon).", "Together these used 9.3 vCPU-minutes."]}}